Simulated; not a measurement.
{"material": "amorphous Si₅₇Y₂₇Zr₁₆ oxide", "nominal_atomic_percent": {"O": 65.1, "Si": 19.9, "Y": 9.42, "Zr": 5.58}, "how_its_cells_were_made": "The learned potential PET-MAD-S 1.6 cooled 6 melts of about 101 atoms (starting temperature 3600 to 4500 K) at 78 to 98 K/ps, with its pressure corrected to DFT's, to 45% of their starting temperature, and then to 300 K in a few ps. VASP, in r²SCAN+rVV10 without spin, then relaxed each glass's atoms and volume at 0 K. Springs kept the hot anions from pairing. So fast a quench leaves more disorder than a real glass has, and the composition may really crystallise or unmix.", "cell": "Number 6 of 6. One cell's values scatter about the glass's.", "atoms_in_the_cell": {"O": 67, "Si": 20, "Y": 10, "Zr": 6}, "structure": {"method": "A learned potential's quench, last relaxed in r²SCAN+rVV10 by our DFT code.", "cubic_cell_side_angstrom": 11.078, "positions_angstrom": {"O": [[8.69, 3.39, 1.74], [8.91, 7.06, 5.82], [3.85, 4.28, 10.44], [2.65, 8.98, 7.23], [5.68, 3.6, 8.18], [11.04, 8.73, 5.43], [7.18, 5.39, 1.28], [11.05, 2.6, 0.37], [6.93, 0.39, 0.08], [9.38, 10.41, 7.89], [2.71, 10.66, 10.8], [10.34, 7.09, 3.56], [0.97, 5.25, 4.4], [0.88, 7.98, 1.29], [8.87, 1.15, 6.12], [8.8, 2.21, 3.86], [9.2, 4.87, 10.76], [4.28, 0.0, 1.83], [6.09, 2.14, 5.95], [3.99, 10.6, 5.37], [2.89, 4.28, 2.81], [3.42, 2.06, 6.11], [9.73, 1.01, 10.06], [9.41, 8.36, 1.17], [2.5, 2.3, 0.12], [6.52, 7.85, 2.16], [6.39, 5.39, 6.44], [8.89, 9.11, 4.03], [0.08, 5.27, 1.86], [6.56, 0.05, 3.26], [7.15, 5.68, 8.98], [4.72, 10.63, 7.83], [8.41, 9.74, 10.15], [9.4, 7.22, 9.26], [2.54, 6.87, 3.1], [9.51, 4.62, 3.96], [0.1, 10.04, 9.63], [5.16, 9.49, 11.01], [2.02, 0.76, 4.22], [10.96, 4.16, 7.49], [0.52, 5.08, 9.78], [1.0, 6.84, 7.7], [0.98, 0.08, 6.56], [7.08, 8.17, 8.22], [3.32, 8.7, 1.49], [2.49, 6.2, 0.49], [0.59, 2.73, 2.82], [2.28, 4.62, 7.7], [3.81, 6.65, 9.19], [10.59, 0.28, 4.1], [7.5, 10.12, 6.02], [6.9, 4.14, 3.77], [5.87, 2.15, 1.71], [4.82, 8.28, 6.35], [4.48, 1.67, 3.81], [8.97, 11.04, 2.24], [7.17, 7.51, 10.76], [7.28, 3.1, 10.75], [8.3, 3.75, 7.67], [5.05, 1.86, 10.27], [3.53, 5.44, 5.15], [0.76, 1.98, 8.88], [0.37, 0.14, 1.32], [0.44, 2.34, 5.66], [7.1, 0.69, 8.15], [3.34, 2.25, 8.62], [4.96, 6.34, 0.53]], "Si": [[3.66, 2.72, 10.14], [6.41, 6.81, 0.98], [2.35, 7.44, 1.58], [3.84, 10.0, 0.68], [8.16, 0.08, 7.09], [0.85, 5.31, 8.22], [0.66, 0.77, 5.14], [9.61, 10.57, 9.54], [6.35, 1.84, 0.18], [7.81, 7.15, 9.28], [8.31, 3.65, 3.31], [8.01, 4.27, 0.52], [6.9, 4.59, 7.8], [2.53, 5.44, 3.88], [3.46, 0.96, 4.88], [3.81, 5.9, 10.59], [5.33, 0.91, 2.64], [4.02, 9.66, 6.71], [9.77, 7.97, 4.85], [10.79, 5.55, 3.42]], "Y": [[6.31, 9.97, 9.36], [6.91, 7.73, 6.12], [5.23, 3.87, 5.01], [0.5, 9.17, 7.45], [3.24, 6.74, 7.15], [9.54, 3.28, 5.95], [10.46, 6.79, 0.04], [7.58, 9.55, 1.23], [10.02, 3.24, 9.48], [10.72, 9.38, 2.44]], "Zr": [[8.36, 0.05, 4.26], [10.24, 1.6, 2.02], [1.71, 2.67, 7.33], [1.46, 3.71, 1.41], [1.03, 0.69, 10.58], [5.27, 1.71, 7.61]]}}, "density": {"method": "The volume that VASP's r²SCAN+rVV10 gave after the learned potential's quench.", "known_error": "It was 4% from the measured density (root mean square) in 45 oxide glasses and dense films.", "g_per_cm3": 3.75}, "thermal_conductivity": {"method": "Calculated by the harmonic theory of Allen and Feldman, in r²SCAN+rVV10 without spin, by our plane-wave PAW DFT code. That relaxed the cell's atoms again at its volume, to 0.003 eV/Å, and found its force constants by perturbation theory, at 500 eV and Γ. They were interpolated to 4×4×4 wavevectors, with the long-ranged forces of the Born charges. A mode's diffusivity sums its couplings to the others by the heat flux, and we gave that sum's delta function a Gaussian's standard deviation of 1.3 meV, which is four spacings of the lower half of the modes. The modes have Bose–Einstein statistics, and the structure is frozen at every temperature. Anharmonicity, the long free paths of sound waves, any electrons' heat and a film's interfaces are left out.", "known_error": "It usually reads low, and it failed its check on films. For about 55 bulk oxide glasses at room temperature, it gave a median 0.8 of the measured value, and 0.65 to 1.1 for eight in ten. About a quarter of those were measured as diffusivities, which we multiplied by our own heat capacities. For 19 oxide and nitride films the median was 0.8 too, but that range was 0.5 to 1.6, and it predicted the changes between one laboratory's films no better than assuming none. In–Zn and In–Ga–Zn oxides read 0.45 to 0.75, and no oxide of Hf or Zr could be checked. Other temperatures are nearly unchecked, and the cold values can be much lower still, as Si₃N₄'s was at 100 K.", "at_300_k_w_per_m_k": 0.742, "along_x_y_and_z_at_300_k_w_per_m_k": [0.762, 0.797, 0.668], "by_temperature_w_per_m_k": {"100 K": 0.392, "150 K": 0.529, "200 K": 0.624, "250 K": 0.692, "300 K": 0.742, "400 K": 0.81, "500 K": 0.852, "600 K": 0.879}}, "dielectric_response": {"method": "Perturbation theory in r²SCAN+rVV10 by our DFT code, on a shifted 2×2×2 mesh, with the ions' part from the harmonic modes at Γ. One soft mode can dominate that part in a cell.", "known_error": "These weren't themselves checked against measurements. In 356 oxide cells both constants were a median 2% above those of a method in VASP, whose static constant erred by about 25% against measured oxides. That one was 1.6 to 1.8 times too high for five of nine films with much La or Zr, and only 0.4 to 0.6 of the four highest measured constants, those of Nb₂O₅, SrTa₂O₆, LaLuO₃ and a bismuth borate.", "electronic_dielectric_constant": 3.07, "static_dielectric_constant": 10.2, "mean_born_charges_e": {"O": -1.95, "Si": 3.32, "Y": 3.71, "Zr": 4.55}}, "run_times": ["r²SCAN+rVV10 relaxation, perturbation theory with a field and Allen–Feldman sums in our DFT code (103 atoms): 460 s on 16 vCPUs (AMD EPYC)."]}